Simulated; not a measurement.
{"series": "Capture at the (+2/+1) level of Ge_Si in 4H-SiC, alone and with a neighbouring defect", "what_changes": "the neighbour", "about": "These values are gathered from the members' own records, and the series may have further members that aren't given here. A pair of members is compared in the methods that have both. The methods disagree on it if two put it in opposite orders, each by more than any stated margin, and it's otherwise too close to tell if one is within that margin. Signs are counted likewise. A percentage is null where the mean size is within the margin. Agreement between methods doesn't show that they're right.", "quantities": [{"quantity": "the level above the valence band, in eV", "methods_and_checks": ["DFT, in supercells of 120 to 224 sites, with the screened hybrid HSE06, r²SCAN with 1/ε∞ of exact exchange (DD-r²SCAN), the middle-range hybrid HISS and plain r²SCAN. Each has its own band edges and its own curves, along the line between the two charges' minima. A small v is a vacancy. HSE06's levels passed their lab check, missing 55 measured ones, mostly in Si, Ge and GaN, by 0.13 eV on average (10% of the gap), while HISS's and r²SCAN's failed it. HSE06's differences within a host missed by 0.14 eV, nearly their own mean size, its only three in oxides were about 0.4 eV too shallow, and no gate oxide or silicon nitride was checked."], "members": [{"member": "Ge_Si–v_C", "note": "It lies on the hexagonal site of Si and the quasi-cubic site of C. Its own record has further notes.", "DD-r²SCAN": 1.73, "HISS": 2.01, "r²SCAN": 1.19}, {"member": "Ge_Si–C_i", "note": "It lies on the hexagonal site of Si. Its own record has further notes."}, {"member": "Ge_Si–O_C", "note": "It lies on the hexagonal site of C and the quasi-cubic site of Si. Its own record has further notes.", "DD-r²SCAN": 1.93, "HISS": 2.16, "r²SCAN": 1.42}, {"member": "F_C–Ge_Si", "note": "It lies on the hexagonal site of Si and the quasi-cubic site of C. +2 is never the stable charge. Its own record has further notes.", "DD-r²SCAN": 0.96}, {"member": "Ge_Si–S_C", "note": "It lies on the hexagonal site of C and the hexagonal site of Si. Its own record has further notes.", "DD-r²SCAN": 2.69, "HISS": 3.0, "r²SCAN": 2.1}]}, {"quantity": "the mean of the two charges' relaxation energies, in eV", "methods_and_checks": ["DFT, in supercells of 120 to 224 sites, with the screened hybrid HSE06, r²SCAN with 1/ε∞ of exact exchange (DD-r²SCAN), the middle-range hybrid HISS and plain r²SCAN. Each has its own band edges and its own curves, along the line between the two charges' minima. A small v is a vacancy. These missed their lab check: 20 in HSE06, mostly in GaN, were too large by 0.17 eV on average (53% of their mean), as an offset and not a factor, though changes within a host were good to 28%."], "members": [{"member": "Ge_Si–v_C", "note": "It lies on the hexagonal site of Si and the quasi-cubic site of C. Its own record has further notes.", "DD-r²SCAN": 0.56, "HISS": 0.6}, {"member": "Ge_Si–C_i", "note": "It lies on the hexagonal site of Si. Its own record has further notes."}, {"member": "Ge_Si–O_C", "note": "It lies on the hexagonal site of C and the quasi-cubic site of Si. Its own record has further notes.", "DD-r²SCAN": 0.69, "r²SCAN": 0.6}, {"member": "F_C–Ge_Si", "note": "It lies on the hexagonal site of Si and the quasi-cubic site of C. +2 is never the stable charge. Its own record has further notes.", "DD-r²SCAN": 0.88, "HISS": 1.0, "r²SCAN": 0.79}, {"member": "Ge_Si–S_C", "note": "It lies on the hexagonal site of C and the hexagonal site of Si. Its own record has further notes. HSE06's, DD-r²SCAN's, HISS's and r²SCAN's rest on an extended curve.", "r²SCAN": 0.45}]}, {"quantity": "the classical barrier to capturing an electron, in eV, where the level is in the gap and the curves give one under 2.5", "methods_and_checks": ["DFT, in supercells of 120 to 224 sites, with the screened hybrid HSE06, r²SCAN with 1/ε∞ of exact exchange (DD-r²SCAN), the middle-range hybrid HISS and plain r²SCAN. Each has its own band edges and its own curves, along the line between the two charges' minima. A small v is a vacancy. These missed their lab check: half of 16 in HSE06 were 0.12 to 2.3 eV where the measured activation energy is under 0.09, so a high one doesn't show that the real capture is slow."], "members": [{"member": "Ge_Si–v_C", "note": "It lies on the hexagonal site of Si and the quasi-cubic site of C. Its own record has further notes. HSE06's and HISS's rest on an extended curve."}, {"member": "Ge_Si–C_i", "note": "It lies on the hexagonal site of Si. Its own record has further notes. HSE06's, HISS's and r²SCAN's rest on an extended curve."}, {"member": "Ge_Si–O_C", "note": "It lies on the hexagonal site of C and the quasi-cubic site of Si. Its own record has further notes. HSE06's is not found, as the level stops moving. In HSE06 the carrier moves to other atoms on the way to the conduction band, and the curves follow it."}, {"member": "F_C–Ge_Si", "note": "It lies on the hexagonal site of Si and the quasi-cubic site of C. +2 is never the stable charge. Its own record has further notes. HSE06's is not found, as the level stops moving."}, {"member": "Ge_Si–S_C", "note": "It lies on the hexagonal site of C and the hexagonal site of Si. Its own record has further notes. HSE06's, DD-r²SCAN's, HISS's and r²SCAN's rest on an extended curve.", "HISS": 0.09, "r²SCAN": 0.06}]}, {"quantity": "the classical barrier to capturing a hole, in eV, where the level is in the gap and the curves give one under 2.5", "methods_and_checks": ["DFT, in supercells of 120 to 224 sites, with the screened hybrid HSE06, r²SCAN with 1/ε∞ of exact exchange (DD-r²SCAN), the middle-range hybrid HISS and plain r²SCAN. Each has its own band edges and its own curves, along the line between the two charges' minima. A small v is a vacancy. These missed their lab check: half of 16 in HSE06 were 0.12 to 2.3 eV where the measured activation energy is under 0.09, so a high one doesn't show that the real capture is slow."], "members": [{"member": "Ge_Si–v_C", "note": "It lies on the hexagonal site of Si and the quasi-cubic site of C. Its own record has further notes."}, {"member": "Ge_Si–C_i", "note": "It lies on the hexagonal site of Si. Its own record has further notes."}, {"member": "Ge_Si–O_C", "note": "It lies on the hexagonal site of C and the quasi-cubic site of Si. Its own record has further notes."}, {"member": "F_C–Ge_Si", "note": "It lies on the hexagonal site of Si and the quasi-cubic site of C. +2 is never the stable charge. Its own record has further notes.", "DD-r²SCAN": 0.0, "HISS": 0.0, "r²SCAN": 0.05}, {"member": "Ge_Si–S_C", "note": "It lies on the hexagonal site of C and the hexagonal site of Si. Its own record has further notes."}]}]}